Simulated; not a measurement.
{"formula": "Na2AgYCl6", "space_group": "R3", "property": "orbital make-up of the electronic states", "method": {"name": "r²SCAN+rVV10, with Löwdin's projections of the states", "program": "our DFT code", "known_error": "In our tests on 61 crystals, our DFT code and VASP agreed within 0.05 eV on a centre and 1 point on a share nine times in ten, but another choice of orbitals often changes a share by 10 to 60% of itself, and typically moves a centre by 0.1 eV, or by 0.3 for an early metal's d and 0.7 for a metal's p."}, "notes": ["Our DFT code projects the states on free atoms' orbitals, made orthogonal by Löwdin's method, and our own script averages over energy, so counts and shares are approximate.", "A shell's centre is the mean energy of the middle 80% of its filled states, over all its element's atoms, and its marks are the means around their 10% and 90% points. Its count includes its share of the bonds, so a formally empty shell has one too.", "Energies are from the valence-band top, and states are counted down to −12 eV, or −17 for Y 4d and Cl 3p. A shell may have gaps between its marks, so its centre is a mean and needn't be a level. Weight in a distant band can pull a mark far out, and the centre too.", "The shares of the highest filled and the lowest empty state are means over any states that are degenerate with them. Those within 0.3 eV can differ, since a flatter band nearby can outweigh that state.", "The rest of the states lies in shells that aren't named, such as most elements' outer s, or in no orbital, as between the atoms. Most metals' empty p shells aren't projected on, so their neighbours' counts and shares take in part of that weight.", "The d shell of Y is wide enough to take in part of the neighbours' states, so its weight in the filled states can be too high.", "The remaining notes are on the crystal's structure and ground state.", "r²SCAN+rVV10 puts Cu's and Ag's filled d levels too high, so such a compound's gap is typically 1 to 2 eV too narrow, and can close."], "structure": {"cell": {"a": 6.863, "c": 18.383}, "sites": [["Na", "3a", 0, 0, 0], ["Na", "3a", 0, 0, 0.4916], ["Ag", "3a", 0, 0, 0.2015], ["Y", "3a", 0, 0, 0.6909], ["Cl", "9b", 0.0337, 0.3417, 0.765], ["Cl", "9b", 0.0345, 0.6706, 0.266]], "relaxed_in": "r²SCAN+rVV10", "starting_structure": "a calculated one from the Alexandria database"}, "values": {"filled_shells": {"Ag 4d": {"electrons_per_atom": 9.9, "centre_eV": -1.26, "lower_mark_eV": -3.0, "upper_mark_eV": -0.1}, "Y 4d": {"electrons_per_atom": 1.6, "centre_eV": null, "lower_mark_eV": null, "upper_mark_eV": -1.4}, "Cl 3p": {"electrons_per_atom": 5.6, "centre_eV": -2.26, "lower_mark_eV": -3.4, "upper_mark_eV": -1.1}}, "shares_within_0.3_eV_of_the_valence_band_top_percent": {"Ag 4d": 56, "Cl 3p": 40, "Y 4d": 2, "the rest": 2}, "shares_within_0.3_eV_of_the_conduction_band_bottom_percent": {"Y 4d": 62, "Cl 3p": 6, "the rest": 32}, "shares_of_the_highest_filled_state_percent": {"Ag 4d": 54, "Cl 3p": 44, "the rest": 2}, "shares_of_the_lowest_empty_state_percent": {"Y 4d": 61, "Cl 3p": 4, "the rest": 36}}, "ground_state": {"method": "r²SCAN+rVV10", "program": "our DFT code", "energy_above_hull_meV_per_atom": 13, "magnetic_order": "none"}, "notes_on_the_results": {"notes": ["Part of Y 4d lies far down, among the s bands, which pull its lower mark down to −14.3 eV, and can pull its centre too, which comes out at −4.25 eV, so neither is given as a value."]}, "run_times": {"this_property": ["Our DFT code, r²SCAN+rVV10 single point with density of states (10 atoms, 5×5×5 k-mesh, 10×10×10 k-mesh for the density of states): 41 s on 16 vCPUs (Intel Xeon)."]}}